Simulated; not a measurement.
{"formula": "NiV(BO3)2", "space_group": "P-1", "property": "band gap and magnetic moments under pressure", "method": {"name": "r²SCAN+U (U = 2.4 eV on Ni and 1 eV on V), from cells of slightly less and more volume with the shape and atoms relaxed, at 0 K", "program": "dft", "known_error": "In our tests of r²SCAN on nine mostly stiff crystals without moments, the gap's dE/d ln V was on average 1.0 eV from the measured one and its dE/dP 7 meV per GPa, though a soft crystal's error per GPa can be many times that, and those tests say nothing of a magnet's slopes."}, "notes": ["The remaining notes are on the crystal's structure and ground state.", "The crystal's structure is within 0.1 Å of space group R-3.", "In our tests on oxides, the gap in r²SCAN with a U missed measured ones by 0.5 eV on average, and was about as often too wide as too narrow.", "r²SCAN+U can choose the wrong magnetic order, or give one to a crystal that really has none.", "With a U, an order of the d orbitals can distort a crystal far more than it really does."], "caution": "Some of these results are doubtful; see the notes after them.", "values": {"gap_slope_with_pressure_meV_per_GPa": 0.3, "gap_slope_with_log_volume_eV": -0.06, "least_direct_gap_slope_with_log_volume_eV": 0.1, "log_moment_slope_with_log_volume": 0.19, "hydrostatic_bulk_modulus_GPa": 178}, "structure": {"cell": {"a": 4.584, "b": 4.596, "c": 5.466, "alpha": 90.48, "beta": 114.58, "gamma": 119.59}, "sites": [["Ni", "1a", 0, 0, 0], ["V", "1g", 0, 0.5, 0.5], ["B", "2i", 0.4928, 0.2448, 0.7405], ["O", "2i", 0.1996, 0.466, 0.2607], ["O", "2i", 0.203, 0.2643, 0.7402], ["O", "2i", 0.4806, 0.9405, 0.742]], "relaxed_in": "r²SCAN+U (U = 2.4 eV on Ni and 1 eV on V)", "starting_structure": "a calculated one from the Open Quantum Materials Database"}, "ground_state": {"method": "r²SCAN+U", "program": "dft", "energy_above_hull_meV_per_atom": 14, "band_gap_eV": 1.33, "magnetic_order": "antiferromagnetic"}, "notes_on_the_results": {"notes": ["With 2% less and more volume (steps of 0.02 in ln V), and the shape and atoms relaxed, in the same magnetic order, the pressure changes by +3.74 and −3.39 GPa, which is a bulk modulus of 178 GPa. Each 1% of volume changes a by 0.21%, b by 0.24% and c by 0.48%, and the angles too.", "The r²SCAN+U gap changes by −2 meV when squeezed and by −4 meV when stretched, so dE/d ln V is −0.06 eV and dE/dP is 0.3 meV per GPa. The two sides differ, so that slope is rough.", "The least direct gap changes by −3 meV when squeezed and by +2 meV when stretched, so its dE/d ln V is 0.10 eV and its dE/dP is −0.6 meV per GPa.", "The integral of the spin density's size, which is 0.31 μB per atom, changes by −0.38% when squeezed and by +0.39% when stretched, so d ln m/d ln V is 0.19.", "A slope of under 1 eV in the volume is within the method's error, so even its sign is unsure.", "The remaining notes are on the crystal's structure and ground state.", "The crystal's relaxation began in space group R-3 with 10 atoms in the primitive cell, and didn't keep that symmetry."]}, "run_times": {"this_property": ["r²SCAN+U relaxation in a fixed cell, 9 runs (20 atoms, 224 k-points, spin-polarised): from 34 s (2 steps) to 76 s (6 steps) on 16 vCPUs (AMD EPYC), summing to 8.3 min.", "r²SCAN+U single point with band energies, 3 runs (20 atoms, 224 k-points, spin-polarised): from 26 s to 35 s (both of those: bands at 111 k-points) on 16 vCPUs (AMD EPYC), summing to 90 s.", "Together these used 2.6 vCPU-hours."]}}